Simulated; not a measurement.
{"formula": "Rb2ThF7", "space_group": "C2/c", "property": "electric field gradients and quadrupole couplings", "method": {"name": "r²SCAN", "program": "dft", "known_error": "In our tests on 74 crystals, none a known magnet or with a U, 83 quadrupole couplings lay typically 10% from the measured ones, but small ones can be far off, and in four salts with nearly degenerate d orbitals Fe's Mössbauer splittings were mostly 1.6 to 3 times too large."}, "notes": ["The gradients are for atoms at rest. Vzz is the tensor's principal value of largest size. A coupling is the size of eQVzz/h, for the isotope's tabulated quadrupole moment Q (Stone, IAEA, INDC(NDS)-0833, 2021). A site's number counts its element's sites in the structure's order.", "Spin–orbit coupling is left out, which can move the gradients at and beside Th. In our tests it moved some heavy elements' by next to nothing, and Bi's in Bi₂Se₃ by over half.", "We haven't compared a gradient at Th with measurement, so the known error doesn't cover it.", "The gradients are those of the magnetic state, whose order, uneven filling of the orbitals or slight distortion can give a site a gradient or an asymmetry that the structure's symmetry forbids. Where it makes a site's atoms differ, the largest is given. An NQR line leaves out the hyperfine field of that order, which would split it.", "The remaining notes are on the crystal's structure and ground state.", "Where the moments lie on non-metals, the gap in r²SCAN can be far narrower than a hybrid functional's.", "With spin–orbit coupling a gap in r²SCAN is usually too narrow, so it needn't be nearer the real one than the gap without.", "r²SCAN can choose the wrong magnetic order, or give one to a crystal that really has none."], "caution": "Some of these results are doubtful; see the notes after them.", "values": {"sites": {"Rb": {"Vzz_1e21_V_per_m2": 3.81, "asymmetry": 0.47, "Vzz_axis": "at 70° to its shortest bond (to F)", "isotope": "87Rb", "quadrupole_coupling_size_MHz": 12.3, "highest_NQR_line_MHz": 6.36}, "Th": {"Vzz_1e21_V_per_m2": 40.9, "asymmetry": 0.82, "isotope": "229Th", "quadrupole_coupling_size_MHz": 3073, "highest_NQR_line_MHz": 837}, "F1": {"Vzz_1e21_V_per_m2": -2.07, "asymmetry": 0.93}, "F2": {"Vzz_1e21_V_per_m2": 3.33, "asymmetry": 0.45}, "F3": {"Vzz_1e21_V_per_m2": 2.17, "asymmetry": 0.67}, "F4": {"Vzz_1e21_V_per_m2": 24.6, "asymmetry": 0.09}}}, "structure": {"cell": {"a": 14.48, "b": 7.061, "c": 8.233, "beta": 127.05}, "sites": [["Rb", "8f", 0.1608, 0.0268, 0.2155], ["Th", "4e", 0, 0.5124, 0.25], ["F", "4e", 0, 0.8329, 0.25], ["F", "8f", 0.0922, 0.4019, 0.1024], ["F", "8f", 0.1182, 0.2753, 0.4457], ["F", "8f", 0.204, 0.3538, 0.9011]], "relaxed_in": "r²SCAN", "starting_structure": "a guess, made by putting other elements into another crystal's structure, and relaxing or resizing it with learned potentials"}, "ground_state": {"method": "r²SCAN", "program": "dft", "energy_above_hull_meV_per_atom": 26, "magnetic_order": "ferromagnetic", "kind_of_order_is_decided_in_this_method": false}, "notes_on_the_results": {"notes": ["Where the asymmetry is near 1, Vzz's sign and axis say little.", "The remaining notes are on the crystal's structure and ground state.", "The magnetic order is undecided, since the lowest states are too close to rank with confidence.", "The gap depends on the order: in r²SCAN and on the same k-points, another state, with opposed spins and no net moment, has a gap that is 0.11 eV wider."]}, "run_times": {"this_property": ["r²SCAN single point with electric field gradients (20 atoms, 135 k-points, spin-polarised): 36 s on 16 vCPUs (Intel Xeon)."]}}